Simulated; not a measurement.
{"material": "amorphous Ta₆₀Zr₃₂Ba₈ oxide", "nominal_atomic_percent": {"Ba": 2.48, "O": 68.94, "Ta": 18.63, "Zr": 9.94}, "how_its_cells_were_made": "The learned potential PET-MAD-S 1.6 cooled 6 melts of about 97 atoms (starting temperature 4200 to 4500 K) at 93 to 99 K/ps, with its pressure corrected to DFT's, to 45% of their starting temperature, and then to 300 K in a few ps. VASP, in r²SCAN+rVV10 without spin, then relaxed each glass's atoms and volume at 0 K. Springs kept the hot anions from pairing. So fast a quench leaves more disorder than a real glass has, and the composition may really crystallise or unmix.", "cells": 5, "density": {"method": "The volume that VASP's r²SCAN+rVV10 gave after the learned potential's quench.", "known_error": "It was 4% from the measured density (root mean square) in 45 oxide glasses and dense films.", "g_per_cm3": 7.13}, "thermal_conductivity": {"method": "Calculated by the harmonic theory of Allen and Feldman, in r²SCAN+rVV10 without spin, by our plane-wave PAW DFT code. That relaxed each cell's atoms again at its volume, to 0.003 eV/Å, and found its force constants by perturbation theory, at 500 eV and Γ. They were interpolated to 4×4×4 wavevectors, with the long-ranged forces of the Born charges. A mode's diffusivity sums its couplings to the others by the heat flux, and we gave that sum's delta function a Gaussian's standard deviation of 1.1 to 1.2 meV, which is four spacings of the lower half of the modes. The modes have Bose–Einstein statistics, and the structure is frozen at every temperature. Anharmonicity, the long free paths of sound waves, any electrons' heat and a film's interfaces are left out.", "known_error": "It usually reads low, and it failed its check on films. For about 55 bulk oxide glasses at room temperature, it gave a median 0.8 of the measured value, and 0.65 to 1.1 for eight in ten. About a quarter of those were measured as diffusivities, which we multiplied by our own heat capacities. For 19 oxide and nitride films the median was 0.8 too, but that range was 0.5 to 1.6, and it predicted the changes between one laboratory's films no better than assuming none. In–Zn and In–Ga–Zn oxides read 0.45 to 0.75, and no oxide of Hf or Zr could be checked. Other temperatures are nearly unchecked, and the cold values can be much lower still, as Si₃N₄'s was at 100 K.", "numerical_tests": "In tests on three to fourteen oxide cells each, other k-points, a higher cutoff or HSE06 moved the value at 300 K by under 2%. Twice the atoms moved Al₂O₃'s by 2%, and SiO₂'s by −1 ± 8%. VASP's force constants, with our own sum, agreed within 3% in two cells.", "cautions": ["Some of these results are doubtful; see the notes after them."], "at_300_k_w_per_m_k": 0.769, "its_standard_error_over_the_cells": 0.02, "by_cell_at_300_k_w_per_m_k": {"1": 0.772, "2": 0.75, "3": 0.764, "4": 0.706, "5": 0.854}, "thermal_diffusivity_at_300_k_mm2_per_s": 0.33, "by_temperature_w_per_m_k": {"100 K": 0.386, "150 K": 0.529, "200 K": 0.635, "250 K": 0.713, "300 K": 0.769, "400 K": 0.841, "500 K": 0.882, "600 K": 0.907}, "notes_on_the_results": {"cautions": ["In cell 4, some interpolated modes away from Γ are imaginary, and are left out."]}}, "minimum_thermal_conductivity": {"method": "Cahill and Pohl's formula, for comparison, with the speeds of sound from Voigt's averages of VASP's r²SCAN+rVV10 elastic constants. For those a learned potential proposed how the ions follow a strain.", "known_error": "For about 75 oxides and nitrides, the value at 300 K was a median 1.0 times the measured one, and 0.7 to 1.6 for eight in ten. Such cells' Young's moduli average about a fifth under the measured ones, so the speeds are probably a tenth low.", "longitudinal_and_transverse_speeds_km_per_s": [4.55, 2.44], "at_300_k_w_per_m_k": 0.85, "at_high_temperature_w_per_m_k": 0.93}, "thermodynamics": {"method": "Our harmonic sums over the same r²SCAN+rVV10 modes of our DFT code, at constant volume.", "known_error": "They weren't checked against measurements. They leave out anharmonicity, expansion, the glass transition and the configurational entropy.", "heat_capacity_j_per_g_k": {"100 K": 0.139, "150 K": 0.206, "200 K": 0.258, "250 K": 0.297, "300 K": 0.326, "400 K": 0.364, "500 K": 0.387, "600 K": 0.4}, "vibrational_entropy_at_300_k_j_per_k_and_mole_of_atoms": 20.2, "zero_point_energy_mev_per_atom": 69.7}, "vibrations": {"method": "Our sums over the same harmonic r²SCAN+rVV10 modes and Allen–Feldman diffusivities of our DFT code, with the cells pooled. A participation ratio is 1 where all atoms share a mode's energy equally.", "known_error": "They weren't checked against measurements. In four cells of various glasses, VASP's wavenumbers agreed within about 5 cm⁻¹ (root mean square). So small a cell describes the lowest band poorly, and overstates a localised mode's participation ratio.", "columns": ["per cent of the modes", "their mean diffusivity in mm²/s", "per cent of the conductivity at 300 K", "their mean participation ratio at Γ", "per cent of the infrared intensity at Γ, by the Born charges of every cell"], "by_wavenumber_per_cm": {"0 to 50": [2.4, 0.706, 6.7, 0.15, 0.2], "50 to 100": [8.2, 0.457, 14.9, 0.23, 0.8], "100 to 150": [9.0, 0.385, 13.6, 0.3, 1.6], "150 to 200": [8.9, 0.336, 11.4, 0.36, 3.3], "200 to 250": [8.7, 0.301, 9.6, 0.4, 5.8], "250 to 300": [8.0, 0.289, 8.1, 0.38, 8.4], "300 to 350": [6.9, 0.304, 7.0, 0.37, 10.5], "350 to 400": [6.6, 0.29, 6.0, 0.36, 9.2], "400 to 450": [6.7, 0.275, 5.3, 0.33, 9.4], "450 to 500": [5.8, 0.252, 3.9, 0.29, 9.2], "500 to 550": [5.1, 0.245, 3.1, 0.25, 8.6], "550 to 600": [4.5, 0.274, 2.7, 0.24, 7.9], "600 to 650": [4.7, 0.255, 2.4, 0.23, 8.3], "650 to 700": [3.8, 0.252, 1.7, 0.22, 6.1], "700 to 750": [2.6, 0.272, 1.2, 0.22, 4.0], "750 to 800": [2.1, 0.326, 1.0, 0.23, 2.4], "800 to 850": [2.3, 0.275, 0.8, 0.19, 1.4], "850 to 900": [2.0, 0.163, 0.4, 0.12, 1.5], "900 to 950": [1.6, 0.108, 0.2, 0.09, 1.0], "950 to 1000": [0.4, 0.051, 0.0, 0.05, 0.4]}}, "dielectric_response": {"method": "Perturbation theory in r²SCAN+rVV10 by our DFT code, on a shifted 2×2×2 mesh, with the ions' part from the harmonic modes at Γ. One soft mode can dominate that part in a cell, so these are medians over every cell.", "known_error": "These weren't themselves checked against measurements. In 356 oxide cells both constants were a median 2% above those of a method in VASP, whose static constant erred by about 25% against measured oxides. That one was 1.6 to 1.8 times too high for five of nine films with much La or Zr, and only 0.4 to 0.6 of the four highest measured constants, those of Nb₂O₅, SrTa₂O₆, LaLuO₃ and a bismuth borate.", "electronic_dielectric_constant": 4.45, "static_dielectric_constant": 21.0, "mean_born_charges_e": {"Ba": 2.96, "O": -2.49, "Ta": 5.98, "Zr": 5.33}}, "notes_on_the_results": {"remarks": ["One melt gave no relaxation. The relaxation stalled."]}, "run_times": ["r²SCAN+rVV10 relaxation, perturbation theory with a field and Allen–Feldman sums in our DFT code, 5 runs (96 to 99 atoms): 505 to 674 s each on 16 vCPUs (AMD EPYC)."]}